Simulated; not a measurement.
{"what": "The passage of one Ti atom through graphene with a single C vacancy, at 2% biaxial tension.", "series": ["Metals through graphene with a single C vacancy, at 2% biaxial tension (the metal changes)", "Ti through graphene with a single C vacancy, under biaxial tension (the strain changes)"], "method": "Plane-wave PAW DFT in our DFT code, with a smooth cutoff about 390 eV, Gaussian smearing of 0.05 eV, a dipole correction and a search for lower electronic states at each minimum and top. Structures, and every value that names no other method, are from r²SCAN+rVV10 on a shifted 2×2 k-mesh, at its own lattice constant. The values of HSE06+rVV10, rev-vdW-DF2, RPBE are single points at those structures, and not their own minima or saddles. HSE06's rVV10 has our DFT code's own fitted damping. RPBE has no dispersion. Each value under energies includes the change that r²SCAN+rVV10 gave on a shifted 4×4 k-mesh. The periodic cell is neutral, with one guest, and the sheet free-standing, with no substrate, metal film or field. Energies are static, with no zero-point or thermal terms, and with collinear spin and no spin–orbit coupling.", "search": "The learned potential PET-MAD-S 1.6 proposed the structures: it dropped the atom on up to ten spots of each face (or of one, where they're alike) and put it at 16 random places in the sheet, all within 2.3 Å of the defect's middle, and relaxed 13 ways through, of which 1 had its minima relaxed in DFT. The minima and tops given here were then relaxed in r²SCAN+rVV10, with every atom free and the cell fixed, the tops by a climbing elastic band. The atom was also dropped into the widest channel in r²SCAN+rVV10 itself. The path is the lowest over all those hops, which may be joined through copies by symmetry. Hops that looked far lower than the highest weren't climbed. No path was tried on which the atom stays behind in place of one of the sheet's, so a lower route may exist.", "lab_check": "The barriers are unchecked, as we found no measured one for a metal's passage through a known opening. Against related measurements, mostly on supported sheets or bulk crystals, r²SCAN+rVV10 missed two of our marks. Taking a top under the free atom's energy plus 0.3 eV as passable, it gave 4 of 5 reported outcomes (3 of them inferred with DFT's help), but not the only one that was blocked, Au at bilayer silica. For K on graphene it gave a binding 46% (0.46 eV) stronger, and a height just over 7% lower, than those on graphite, against marks of 25% and 7%. It met our marks on 6 bond lengths in graphene's holes (1.2% off on average; 4 are EXAFS fits of N-doped carbon powders) and on adatoms' sites and magnetism (5 of 6 right, but not Co's site).", "known_errors": "The search can miss a lower path or minimum. A second one, with other random starts and twice the effort, moved 5 of 58 random cases' barriers by over 0.1 eV: one down by 0.4 eV (53%), and four up by 8 to 14%. Another learned potential led DFT to a barrier over 0.1 eV lower in 2 of 27 (by 4 to 5%), and to such a deeper minimum in 1 of 28 (by 7% of its binding). Cells about twice as large moved 10 barriers by 0.05 eV on average (1.5% of their mean, but 45% of the smallest), and their binding energies by up to 7%, though the cases that depend most on the k-mesh weren't among them. In 4 cases VASP, on the same structures, differed by up to 0.02 eV in the barrier (at most 8%) and up to 0.13 eV in the binding energy (29% of that one).", "definitions": "A minimum counts if the guest has pulled none of the sheet's atoms from its place and lies within 3.1 Å of the defect's axis, or else only where no other was found. A landing is the lowest such one that an atom dropped from that side relaxed into, which can lie within the sheet, or at which the proposed paths stopped at over 0.5 Å from the middle on that side, if the way from there has the same top. A barrier is the path's top over that landing, so it leaves out the energy to get away again afterwards. The binding energy is the free atom's and the empty sheet's, less that of the deepest minimum that counts, which needn't lie on the path. A height is over the sheet's middle plane, as that lies about the atom. The solid metal is hcp Ti.", "empty_sheet": {"cell": "C71", "unstrained_lattice_constant_A": 2.455, "faces_are_alike": true, "widest_straight_channel_radius_to_the_nuclei_A": 1.55, "buckling_A": 0.01, "cell_moment_muB": {"r²SCAN+rVV10": 2.0, "HSE06+rVV10": 2.0, "rev-vdW-DF2": 2.0, "RPBE": 2.0}, "work_function_of_the_upper_face_eV": 4.54, "about": "This is the lowest form that was found from starts near the plain cut. One whose atoms have hopped to other sites could be lower.", "largest_move_as_the_opening_relaxed_A": 0.15}, "free_atom_moment_muB": {"r²SCAN+rVV10": 4.0, "HSE06+rVV10": 2.0, "rev-vdW-DF2": 3.47, "RPBE": 3.67}, "outcome": "In r²SCAN+rVV10 the opening holds the atom 6.5 eV more tightly than the perfect sheet does, so getting away costs more than passing.", "energies": {"barrier_from_above_eV": {"r²SCAN+rVV10": 3.51, "HSE06+rVV10": 3.49, "rev-vdW-DF2": 3.57, "RPBE": 3.53}, "binding_energy_eV": {"r²SCAN+rVV10": 8.2, "HSE06+rVV10": 8.34, "rev-vdW-DF2": 8.77, "RPBE": 7.97}, "top_over_the_free_atom_eV": {"r²SCAN+rVV10": -4.7, "HSE06+rVV10": -4.85, "rev-vdW-DF2": -5.19, "RPBE": -4.44}, "deepest_minimum_over_the_solid_metal_eV": {"r²SCAN+rVV10": -3.33}, "top_over_the_solid_metal_eV": {"r²SCAN+rVV10": 0.18}, "deepest_minimum_over_an_adatom_on_the_perfect_sheet_eV": {"r²SCAN+rVV10": -6.49, "HSE06+rVV10": -6.75, "rev-vdW-DF2": -6.79, "RPBE": -6.61}, "top_over_an_adatom_on_the_perfect_sheet_eV": {"r²SCAN+rVV10": -2.99, "HSE06+rVV10": -3.27, "rev-vdW-DF2": -3.21, "RPBE": -3.09}}, "agreement": {"barrier_from_above": "The 4 functionals span 0.08 eV (2% of r²SCAN+rVV10's value), and agree on the sign.", "binding_energy": "The 4 functionals span 0.80 eV (10% of r²SCAN+rVV10's value), and agree on the sign.", "top_over_the_free_atom": "The 4 functionals span 0.75 eV (16% of r²SCAN+rVV10's value), and agree on the sign."}, "rates": {"about": "log₁₀ of the passages a second of an atom at the upper landing, by Arrhenius's law with an assumed, and not calculated, attempt frequency of 10¹³ per second. It leaves out getting away on the far side, and the atom's leaving by easier ways.", "at_100_C": {"r²SCAN+rVV10": -34.4, "HSE06+rVV10": -34.1, "rev-vdW-DF2": -35.2, "RPBE": -34.7, "spread_in_decades": 1.1}, "at_400_C": {"r²SCAN+rVV10": -13.3, "HSE06+rVV10": -13.1, "rev-vdW-DF2": -13.7, "RPBE": -13.4, "spread_in_decades": 0.6}}, "landing_from_above": {"height_A": 1.2, "nearest_neighbours_A": {"C": [1.92, 1.92, 1.93]}, "guest_hirshfeld_moment_muB": 0.0, "guest_bader_charge_e": 1.59, "largest_move_of_a_sheet_atom_A": 0.23, "cell_moment_muB": {"r²SCAN+rVV10": 0.0, "HSE06+rVV10": 0.0, "rev-vdW-DF2": 0.0, "RPBE": 0.0}, "work_function_of_the_upper_face_eV": 3.76}, "top_of_the_path": {"height_A": -0.13, "nearest_neighbours_A": {"C": [1.83, 1.83, 1.86]}, "guest_hirshfeld_moment_muB": 0.0, "guest_bader_charge_e": 1.77, "largest_move_of_a_sheet_atom_A": 0.69, "cell_moment_muB": {"r²SCAN+rVV10": 0.0, "HSE06+rVV10": 0.0, "rev-vdW-DF2": 0.0, "RPBE": 0.0}, "work_function_of_the_upper_face_eV": 4.36, "energy_of_bending_the_sheet_alone_eV": 2.29}, "path": {"about": "From above to below, in r²SCAN+rVV10, without the finer mesh. Energies count from the landing from above, and the images' include the smearing's entropy.", "steps": [{"minimum_eV": 0.0, "height_A": 1.2, "nearest_neighbours_A": {"C": [1.92, 1.92, 1.93]}}, {"hop": "climbed", "top_eV": 3.51, "images_height_A": [1.2, 0.99, -0.13, -1.0, -1.2], "images_eV": [0.0, 0.35, 3.51, 0.4, 0.0], "images_cell_moment_muB": [0, 0, 0, 0, 0]}, {"minimum_eV": 0.0, "height_A": -1.2, "nearest_neighbours_A": {"C": [1.92, 1.92, 1.93]}}], "crosses_this_far_from_the_axis_A": 0.0}, "structures": {"about": "Cartesian positions in Å, from r²SCAN+rVV10, of the guest and of 24 of the sheet's atoms about its way.", "cell": [[15.023, 0.0, 0.0], [-7.512, 13.01, 0.0], [0.0, 0.0, 14.0]], "empty": ["C 1.31 -0.76 0.00", "C -1.23 2.18 0.00", "C 0.05 1.59 0.00", "C -1.24 3.63 0.00", "C 1.23 -2.16 0.00", "C 2.50 -2.89 0.00", "C 2.49 0.01 0.00", "C 3.75 -0.72 0.00", "C 1.28 2.21 0.00", "C 2.52 1.47 0.00", "C 0.01 4.36 0.00", "C 1.27 3.66 0.00", "C 3.75 -2.16 0.00", "C 3.76 2.17 0.00", "C -3.77 -0.74 0.00", "C -3.77 -2.18 0.00", "C -2.53 -2.93 0.00", "C -2.50 -0.02 0.00", "C -1.35 -0.83 0.00", "C -3.74 2.16 0.00", "C -2.49 1.44 0.00", "C 0.00 -4.34 0.00", "C -1.28 -2.21 0.00", "C -0.01 -2.92 0.00"], "landing_from_above": ["Ti 0.00 0.00 1.32", "C 1.37 -0.79 0.23", "C -1.27 2.21 0.10", "C 0.00 1.58 0.23", "C -1.27 3.65 0.01", "C 1.28 -2.20 0.10", "C 2.53 -2.92 0.01", "C 2.55 -0.01 0.10", "C 3.79 -0.73 0.00", "C 1.27 2.21 0.10", "C 2.52 1.46 0.08", "C 0.00 4.36 0.00", "C 1.27 3.65 0.01", "C 3.77 -2.18 -0.01", "C 3.76 2.17 0.02", "C -3.79 -0.73 0.01", "C -3.77 -2.18 -0.01", "C -2.53 -2.92 0.01", "C -2.55 -0.01 0.10", "C -1.37 -0.79 0.23", "C -3.76 2.17 0.02", "C -2.52 1.46 0.09", "C 0.00 -4.35 0.01", "C -1.28 -2.21 0.10", "C 0.00 -2.91 0.08"], "top_of_the_path": ["Ti 0.00 0.01 -0.26", "C 1.58 -0.85 -0.63", "C -1.28 2.24 0.22", "C 0.00 1.69 0.55", "C -1.28 3.67 0.10", "C 1.34 -2.23 -0.40", "C 2.55 -2.94 -0.13", "C 2.63 -0.02 -0.18", "C 3.85 -0.73 -0.02", "C 1.28 2.24 0.22", "C 2.53 1.45 0.04", "C 0.00 4.37 0.10", "C 1.28 3.67 0.10", "C 3.80 -2.19 -0.04", "C 3.77 2.17 0.06", "C -3.85 -0.73 -0.02", "C -3.80 -2.19 -0.04", "C -2.55 -2.94 -0.12", "C -2.63 -0.02 -0.17", "C -1.58 -0.85 -0.62", "C -3.77 2.17 0.06", "C -2.53 1.45 0.05", "C 0.00 -4.33 -0.17", "C -1.34 -2.23 -0.39", "C 0.00 -2.90 -0.38"]}, "run_times": ["relaxation with r²SCAN+rVV10 in our DFT code (2 atoms): 4 s on 8 vCPUs (AMD EPYC).", "starting structures, relaxed by the learned potential PET-MAD-S 1.6 (71 atoms): 61 s on 4 vCPUs (AMD EPYC).", "r²SCAN+rVV10 relaxations in our DFT code, with searches for lower electronic states, 17 runs (71 to 72 atoms): 140 to 906 s each on 16 vCPUs (AMD EPYC, AMD EPYC 9755, Intel Xeon).", "a search for resting places and paths, by the learned potential PET-MAD-S 1.6 (72 atoms): 650 s on 8 vCPUs (AMD EPYC).", "r²SCAN+rVV10 climbing elastic band in our DFT code, with a search for lower electronic states at its top, 2 runs (72 atoms): 631 to 771 s each on 16 vCPUs (Intel Xeon).", "single points in our DFT code, with searches for lower electronic states, by r²SCAN+rVV10, rev-vdW-DF2, RPBE, 4 runs (1 to 72 atoms): 300 to 920 s each on 16 vCPUs (AMD EPYC, Intel Xeon).", "HSE06+rVV10 single point in our DFT code, started from r²SCAN+rVV10's, with searches for lower electronic states, 2 runs (72 atoms): 26 s each on one H100.", "single points in our DFT code, with searches for lower electronic states, by r²SCAN+rVV10 (71 atoms): 119 s on 16 vCPUs (AMD EPYC).", "HSE06+rVV10 single point in our DFT code, started from r²SCAN+rVV10's, with searches for lower electronic states, 2 runs (1 to 71 atoms): 14 to 23 s each on one H200.", "r²SCAN+rVV10 single points of the free atom in our DFT code, from 2 starts of its spin, with searches for lower electronic states (1 atoms): 82 s on 8 vCPUs (AMD EPYC 9755).", "rev-vdW-DF2 single points of the free atom in our DFT code, from 2 starts of its spin, with searches for lower electronic states (1 atoms): 89 s on 8 vCPUs (AMD EPYC 9755).", "RPBE single points of the free atom in our DFT code, from 2 starts of its spin, with searches for lower electronic states (1 atoms): 141 s on 8 vCPUs (AMD EPYC 9755).", "HSE06+rVV10 single points of the free atom in our DFT code, from 2 starts of its spin, with searches for lower electronic states (1 atoms): 354 s on 8 vCPUs (AMD EPYC 9755).", "r²SCAN+rVV10 relaxation of the solid metal in our DFT code (2 atoms): 17 s on 8 vCPUs (AMD EPYC)."]}